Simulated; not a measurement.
{"formula": "Pa2O3Br4", "space_group": "C2/m", "property": "electric field gradients and quadrupole couplings", "method": {"name": "r²SCAN+rVV10", "program": "dft", "known_error": "In our tests on 74 crystals, 83 quadrupole couplings of various elements lay typically 10% from the measured ones, and within 25% four times in five, though small ones can be far off."}, "notes": ["The gradients are for atoms at rest. Vzz is the tensor's principal value of largest size. A coupling is the size of eQVzz/h, for the isotope's tabulated quadrupole moment Q (Stone, IAEA, INDC(NDS)-0833, 2021). A site's number counts its element's sites in the structure's order. The gradients are calculated with harder PAW data than usual, which can change the gradients at elements other than Pa by about a tenth.", "Spin–orbit coupling is left out, which can move the gradients at and beside Pa. In our tests it moved some heavy elements' by next to nothing, and Bi's in Bi₂Se₃ by over half.", "The remaining notes are on the crystal's structure and ground state.", "Few compounds of Pa have been made, so a missing competing phase is likelier than usual.", "Where empty 5f levels set the gap, that in r²SCAN+rVV10 can be far narrower than a hybrid functional's, and we haven't tested it against measurement.", "With spin–orbit coupling a gap in r²SCAN+rVV10 is usually too narrow, so it needn't be nearer the real one than the gap without."], "caution": "Some of these results are doubtful; see the notes after them.", "structure": {"cell": {"a": 13.964, "b": 4.014, "c": 7.705, "beta": 108.08}, "sites": [["Pa", "4i", 0.0826, 0, 0.8147], ["O", "2a", 0, 0, 0], ["O", "4i", 0.4381, 0, 0.2502], ["Br", "4i", 0.1166, 0, 0.4545], ["Br", "4i", 0.3023, 0, 0.8607]], "relaxed_in": "r²SCAN+rVV10", "starting_structure": "a calculated one from the Alexandria database"}, "values": {"sites": {"Pa": {"Vzz_1e21_V_per_m2": 53.5, "asymmetry": 0.78, "Vzz_axis": "at 77° to its shortest bond (to O)"}, "O1": {"Vzz_1e21_V_per_m2": -1.06, "asymmetry": 0.4, "isotope": "17O", "quadrupole_coupling_size_MHz": 0.653, "highest_NQR_line_MHz": 0.19}, "O2": {"Vzz_1e21_V_per_m2": 0.84, "asymmetry": 0.94, "isotope": "17O", "quadrupole_coupling_size_MHz": 0.522, "highest_NQR_line_MHz": 0.14}, "Br1": {"Vzz_1e21_V_per_m2": -18.1, "asymmetry": 0.68, "isotope": "79Br", "quadrupole_coupling_size_MHz": 135, "highest_NQR_line_MHz": 72.5}, "Br2": {"Vzz_1e21_V_per_m2": -9.47, "asymmetry": 0.87, "isotope": "79Br", "quadrupole_coupling_size_MHz": 70.7, "highest_NQR_line_MHz": 39.6}}}, "ground_state": {"method": "r²SCAN+rVV10", "program": "dft", "energy_above_hull_meV_per_atom": 35, "magnetic_order": "none"}, "notes_on_the_results": {"notes": ["Where the asymmetry is near 1, Vzz's sign and axis say little.", "The remaining notes are on the crystal's structure and ground state.", "The crystal's relaxation began in space group P-1 with 9 atoms in the primitive cell, and ended within 0.03 Å of the higher symmetry of space group C2/m."]}, "run_times": {"this_property": ["r²SCAN+rVV10 single point with electric field gradients (9 atoms, 200 k-points, 800 eV cutoff): 69 s on 16 vCPUs (Intel Xeon)."]}}